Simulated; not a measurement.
{"formula": "CaLaFeTaO6", "space_group": "Pc", "property": "electronic permittivity and Born charges", "method": {"name": "HSE06 perturbation theory, with the ions held, on the structure from r²SCAN+U (U = 2.5 eV on Fe), in its magnetic order", "program": "dft", "known_error": "In our tests of HSE06 on 15 magnetic insulators, beside four in which it gave no value or didn't finish, the electronic permittivity was typically 6% from the measured one, and no crystal's mean error was much over 10%, except in two compounds of Eu, whose values were 20 and 51% too high."}, "notes": ["The indices and the reflectance, at normal incidence, hold well below the gap and above the vibrations, and the polarisability is by Clausius and Mossotti's relation. A single permittivity is a mean over directions, and the single index and the reflectance follow from the mean electronic permittivity. The principal indices are listed lowest first, and the birefringence is their spread.", "Tensors have x along a and y in the plane of a and b, and a Born tensor is that of the atom at its site's listed position, with a row for each direction of the field. An element's sites are numbered in the structure's order.", "The structure's stability wasn't tested in HSE06.", "The values leave out spin–orbit coupling.", "The remaining notes are on the crystal's structure and ground state.", "In our tests on oxides, the gap in r²SCAN with a U missed measured ones by 0.5 eV on average, and was about as often too wide as too narrow.", "r²SCAN+U can choose the wrong magnetic order, or give one to a crystal that really has none."], "caution": "The crystal's structure or ground state is in some doubt; see the notes after the results.", "values": {"electronic_permittivity": 4.33, "refractive_index": 2.08, "principal_refractive_indices": [2.065, 2.089, 2.09], "birefringence": 0.025, "reflectance_below_the_gap": 0.123, "electronic_polarisability_Å3_per_formula_unit": 15.8, "electronic_permittivity_tensor": [[4.35, 0, 0.03], [0, 4.37, 0], [0.03, 0, 4.28]], "born_charges_e": [{"site": "Ca", "mean": 2.46, "tensor": [[2.52, 0.13, 0.08], [0.09, 2.48, 0.02], [-0.04, 0.12, 2.4]]}, {"site": "La", "mean": 4.23, "tensor": [[4.35, 0.31, 0.12], [0.33, 4.21, -0.03], [-0.12, 0.14, 4.12]]}, {"site": "Fe", "mean": 2.47, "tensor": [[2.28, 0.05, -0.03], [-0.14, 2.35, 0.03], [0.37, 0.08, 2.77]]}, {"site": "Ta", "mean": 6.4, "tensor": [[6.43, 0.19, 0.16], [0.15, 6.43, -0.09], [0.11, -0.11, 6.33]]}, {"site": "O1", "mean": -2.61, "tensor": [[-3.18, 0.7, -0.51], [0.73, -2.58, -0.07], [-0.56, -0.12, -2.06]]}, {"site": "O2", "mean": -2.52, "tensor": [[-3.06, 0.74, -0.05], [0.79, -2.49, 0.3], [-0.02, 0.22, -2.02]]}, {"site": "O3", "mean": -2.66, "tensor": [[-2.39, 0.87, -0.1], [0.85, -3.52, 0.68], [-0.06, 0.63, -2.08]]}, {"site": "O4", "mean": -2.57, "tensor": [[-1.89, 0.13, 0.36], [0.17, -2.09, 0.15], [0.35, 0.25, -3.73]]}, {"site": "O5", "mean": -2.64, "tensor": [[-2.57, 0.18, 0.45], [0.22, -1.69, 0.09], [0.38, 0.1, -3.67]]}, {"site": "O6", "mean": -2.55, "tensor": [[-2.49, 0.88, -0.47], [0.77, -3.1, 0.19], [-0.4, 0.11, -2.06]]}]}, "structure": {"cell": {"a": 5.588, "b": 5.774, "c": 9.545, "beta": 125.11}, "sites": [["Ca", "2a", 0, 0.1927, 0], ["La", "2a", 0.469, 0.3012, 0.4962], ["Fe", "2a", 0.2345, 0.2504, 0.7487], ["Ta", "2a", 0.7323, 0.2462, 0.2466], ["O", "2a", 0.0659, 0.0559, 0.2953], ["O", "2a", 0.3962, 0.4349, 0.1995], ["O", "2a", 0.4934, 0.0354, 0.6987], ["O", "2a", 0.5884, 0.2763, 0.0026], ["O", "2a", 0.8873, 0.2175, 0.4938], ["O", "2a", 0.9688, 0.4657, 0.7997]], "relaxed_in": "r²SCAN+U (U = 2.5 eV on Fe)", "starting_structure": "a calculated one from the Materials Project"}, "ground_state": {"method": "r²SCAN+U", "program": "dft", "energy_above_hull_meV_per_atom": 0, "magnetic_order": "antiferromagnetic"}, "notes_on_the_results": {"notes": ["The remaining notes are on the crystal's structure and ground state.", "The lowest calculated mixture of competing phases rests on the fitted energy of Fe, with which that metal's compounds are usually off by 0.1 eV for each of its atoms, and seldom by over 0.3. Alloys and other metal-rich compounds of Fe are left out in r²SCAN+U, and one of them might lower the mixture."]}, "run_times": {"this_property": ["HSE06 single point (40 atoms, 12 k-points, spin-polarised): 12 min on 16 vCPUs (AMD EPYC).", "HSE06 DFPT permittivity and Born charges with their ground state (40 atoms, 12 k-points, spin-polarised): 58 min on 32 vCPUs (AMD EPYC).", "Together these used 34 vCPU-hours."]}}